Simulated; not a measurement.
{"formula": "RbHgF5", "space_group": "C2/m", "property": "lattice thermal conductivity", "of": {"temperature_K": 600}, "method": {"name": "the phonons' Boltzmann equation with three-phonon, four-phonon and isotope scattering but none by electrons, and wave-like tunnelling between branches, on forces from r²SCAN", "program": "The DFT code, phono3py 4.13 and FourPhonon 1.3, with our own scripts for the force constants", "known_error": "In our tests near 300 K, some in PBEsol, crystals that were too anharmonic for this method or had imaginary modes came out at 0.3 to 4 times the measured value."}, "notes": ["The crystal is taken as perfectly ordered, and any mixing of its elements on one kind of site, as in a solid solution, would usually lower the conductivity, and greatly if their masses differ widely.", "In r²SCAN the crystal has no gap, or one of under 0.1 eV. Heat that electrons carry, which is most of a good metal's, is left out, and so is their scattering of phonons. In our test, InAs, InSb and black phosphorus, whose calculated gaps are under 0.1 eV, came within 13% of their measured conductivities. Cu, TiC and θ-TaN came within 15% of the lattice's part in published calculations that have that scattering, but W was 4 times as high. Al was about 2 to 3.5 times as high as published even without it. TiN, HfN, TaC and NbC, which were checked for their high values, were 4 to 9 times as high as published lattice parts.", "An element's sites are numbered in the order in which the structure lists them.", "The supercells' electrons are smeared by 0.2 eV, which weakens any anomaly that comes from the Fermi surface.", "Wavevectors q are in the reciprocal axes of the conventional cell.", "The values leave out spin–orbit coupling.", "The remaining notes are on the crystal's structure and ground state.", "The ground state's two gaps alone don't show whether spin–orbit coupling has inverted the bands."], "caution": "Some of these results are doubtful; see the notes after them.", "values": {"conductivity_W_per_m_K": null}, "structure": {"cell": {"a": 10.853, "b": 8.692, "c": 7.658, "beta": 135.24}, "sites": [["Rb", "4i", 0.2035, 0, 0.4053], ["Hg", "4e", 0.25, 0.25, 0], ["F", "4i", 0.159, 0, 0.9986], ["F", "8j", 0.0057, 0.2895, 0.7033], ["F", "8j", 0.2119, 0.308, 0.2024]], "relaxed_in": "r²SCAN", "starting_structure": "a calculated one from the Alexandria database"}, "ground_state": {"method": "r²SCAN", "program": "dft", "energy_above_hull_meV_per_atom": 1, "magnetic_order": "none"}, "notes_on_the_results": {"notes": ["The conductivity isn't settled, since in displacements as large as thermal motion's at 600 K the cubic forces are 31.6% of the harmonic ones, and we trust force constants of the lattice at rest only up to 30%. The fitted force constants give no imaginary phonon.", "Its phonons' widths are on average 39.1% of their frequencies, counting none as over 100%, where we trust this perturbation theory only up to 8%. Without four-phonon scattering, whose calculated rates are unsure once they are so high, the mean width would be 11.1%. The solution itself came to 0.50 W/(m K), as a mean over directions. That and the figures below may be far off, and count as no values. In our tests, crystals that were too anharmonic mostly came out at 0.4 to 0.9 times their measured conductivities, but CuI at 4 times. The force constants were fitted to the forces in 100 randomly displaced supercells, without the long-range forces of Born charges, which need a gap.", "By direction, the solution came to 0.58 W/(m K) along a, 0.28 along b and 0.61 along c, and its principal values are 0.28, 0.58 and 0.63. The lowest lies along b.", "The heat capacity is 2.20 MJ/(m³ K). In displacements as large as classical thermal motion's, the cubic forces are 32% of the harmonic ones. The strongest bonds set that figure, which says little of a loosely held atom. Over all the modes, most of which carry little heat, the phonons' widths are on average 39.1% of their frequencies, and would be 11.1% without four-phonon scattering. Four-phonon collisions make 48% of the scattering of those that carry the heat.", "Half of the heat is carried by phonons below 27 cm⁻¹, and nine tenths below 220, in a spectrum that reaches 627 and whose widest gap runs from 308 to 409. Half is carried by free paths of over 1.2 nm, in modes that hold 1.0% of the heat capacity. Half is carried by phonons that are faster than 1.3 km/s, and half by those that live longer than 0.79 ps. These medians follow whichever modes still carry the heat, so more scattering can raise them. Those figures are of the mean over directions. In the worst one, half of the heat is carried by modes that hold 0.60% of the heat capacity, and the carriers' velocities have a median component that way of 0.99 km/s, and their lifetimes a median of 0.81 ps. In the best, those are 0.55%, 1.0 km/s and 0.87 ps.", "By frequency, in steps of 50 cm⁻¹ from zero, the shares of the heat are 75, 8, 0, 2, 7 and 3%, with 5% above 300. By branch, counted from the lowest at each wavevector, the first 6 carry 21, 24, 26, 2, 3 and 1%, and the other 36 together 23%.", "These are the 8 modes with the largest shares of the heat on this mesh of 630 wavevectors, each with its number of equivalent wavevectors, its frequency, speed and lifetime, and their joint share: branch 3 at q = (0, 1/7, 0), ×2, 15 cm⁻¹, 2.8 km/s, 5.6 ps, 4.1%; branch 3 at q = (1/45, 0, 4/45), ×2, 16 cm⁻¹, 2.5 km/s, 3.0 ps, 2.2%; branch 3 at q = (2/9, 1/7, −1/9), ×4, 22 cm⁻¹, 2.5 km/s, 1.6 ps, 2.0%; branch 3 at q = (1/45, 1/7, 4/45), ×4, 22 cm⁻¹, 2.5 km/s, 1.6 ps, 1.9%; branch 3 at q = (2/9, 0, −1/9), ×2, 16 cm⁻¹, 2.3 km/s, 2.6 ps, 1.8%; branch 2 at q = (1/45, 1/7, 4/45), ×4, 13 cm⁻¹, 1.5 km/s, 4.0 ps, 1.7%; branch 2 at q = (1/5, 0, −1/5), ×2, 12 cm⁻¹, 1.4 km/s, 7.7 ps, 1.7%; branch 2 at q = (0, 1/7, 0), ×2, 8 cm⁻¹, 1.5 km/s, 7.5 ps, 1.6%. The modes nearest Γ also stand for the longer waves that the mesh misses, so their shares, and those of the lowest frequencies, depend on the mesh. The four-phonon rates are sampled at random, so the lifetime and share of a mode that is scattered mostly that way can be far off.", "It would be 53% higher without four-phonon scattering, the same with one isotope of each element, and the same by relaxation times, which treat every collision as resisting the flow. Tunnelling between modes gives 83% of it, or 0.41 W/(m K), which is left out of the shares of the heat above. Our own correction for the longest sound waves, which phono3py's mesh samples poorly, gives 2% of the conductivity. In grains of 100 nm, whose walls scatter every phonon, it is 0.49 W/(m K), or 98% as much. That includes 0.41 W/(m K) of tunnelling, which was calculated again with the walls' scattering added to the modes' widths. Of the heat in those grains, tunnelling aside, half is carried below 29 cm⁻¹ and nine tenths below 222, and the lowest three branches carry 70%. With tunnelling, the conductivity within such a grain is 0.58 W/(m K) along a, 0.28 along b and 0.61 along c. Tunnelling isn't calculated again for the mean values without four-phonon scattering and with one isotope of each element, but is held at 0.41 W/(m K).", "By the fitted force constants, the lowest optical mode at Γ is 57 cm⁻¹, with 86% of its kinetic energy on F (46% on F2 and 35% on F3) and 14% on Rb; and the lowest mode of the waves that double the cell, at q = (1/2, 1/2, 0), is 30 cm⁻¹, with 39% of its kinetic energy on F (18% on F2 and 13% on F3), 33% on Hg and 28% on Rb. Under 40 cm⁻¹ the fit can be off by tens of cm⁻¹, and can hide a weak instability. A mode can be low because its atoms are heavy, so these shares needn't show which atom is held most loosely.", "At 600 K its phonons are strongly damped. Heat then also shifts their frequencies, which is left out, and can change the value by a third or more.", "A separate calculation of its harmonic spectrum, by frozen waves, found no imaginary mode at its own wavevectors.", "The remaining notes are on the crystal's structure and ground state.", "In r²SCAN, a gap as narrow as this crystal's is often half the real one, or less."]}, "run_times": {"this_property": ["Drawing of randomly displaced supercells: 2 s on 4 vCPUs (AMD EPYC).", "r²SCAN single point, 104 runs: from 12 s (42 atoms, 24 k-points) to 93 s (70 atoms, 24 k-points) on 16 vCPUs, summing to 54 min.", "phono3py and FourPhonon, phonon Boltzmann transport with three-phonon scattering and randomly sampled four-phonon processes, after a fit of force constants to given forces (14 atoms, 630 three-phonon q-points): 8.3 min on 16 vCPUs (Intel Xeon).", "Together these used 17 vCPU-hours."]}}